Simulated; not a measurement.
{"material": "amorphous Zr₀.₈Sc₀.₂O₁.₉ on Ge", "family": "amorphous insulators on silicon, germanium and other cubic channels", "design": {"channel": "Ge", "host": "Zr", "guest": "Sc", "share": 0.2, "nitrogen": 0}, "what": "one periodic stack of amorphous Zr₀.₈Sc₀.₂O₁.₉ and Ge(001), with two interfaces", "formula": "Sc8Zr32Ge88O92", "method": "A stack is periodic, with two abrupt interfaces on Ge(001), and has no native oxide, interlayer, hydrogen or fixed charge. The insulator has just enough extra anions to take the electrons of the faces' cut bonds. The insulator was melted and quenched between the faces by the learned potential PET-MAD, with every mass set to 25 u, under restraints that keep the channel whole, its back bonds free of anions, the anions apart and the film unpolarised. Then r²SCAN relaxed it for up to about eight steps at one k-point, with the channel's inner planes held, and lined up the two sides by the potentials at their atoms. The insulator's edges are medians over 6 cells of the glass alone, which PET-MAD quenched and r²SCAN relaxed. They are from PBE0 with 1/ε∞ of exact exchange, in one snapshot of PET-MAD's zero-point and 300 K vibrations. The channel's edges are HSE06's at r²SCAN's lattice, with the valence edge raised as spin–orbit coupling raises r²SCAN's. The code is our DFT code, but for the channel's lattice and spin–orbit shift and the glass's ε∞, which are VASP's.", "check_against_measurements": {"summary": "This method failed its check, against internal photoemission from one group on 12 channels and photoemission from seven groups on silicon. Between channels, a change in the insulator's conduction edge over the channel's valence edge was 0.68 eV off (root mean square), where 0.5 was allowed and predicting no change gives 0.70. A change of insulator was 0.69 eV off for electrons, against 0.64, and 0.87 for holes, against 0.92. Without silica, both were about twice as far off as predicting no change. Against internal photoemission, the conduction edges of insulators other than silica lay 0.5 eV too low on silicon, on average, and 0.5 eV too high on germanium. Barriers for holes were 0.7 eV too high on average, and Al₂O₃'s and HfO₂'s on silicon 0.9 to 2.3 eV too high. Nine of the alloy channels weren't compared, SiGe among them. The channel's gap, which the barrier for electrons subtracts, is unchecked, as are the density, the permittivity and the bonds.", "properties": {}}, "caveats": ["The potential feels no long-range field, and it sets where the ions near the interface end up, and so the interface's dipole. Melting eight pairs again in r²SCAN moved their mean barriers by up to 0.7 eV, and the standard errors leave that out.", "A stack has a gap if r²SCAN gives it over 0.3 eV at its one k-point. The others are averaged in, and the mean is unsound if they are the majority.", "By our own rule, a cell is partly crystallised if its cations' strongest Bragg peak is over half a perfect crystal's. Glassy ones have 0.15 to 0.4 of it, and some lie between.", "The hybrid's gaps of these glasses can miss those of real films by about 2 eV either way. Silica's is 9.9 eV against a measured 8.9 (Afanas'ev and Stesmans, 2000)."], "this_stack": {"electron_barrier_ev": 2.554, "hole_barrier_ev": 2.553, "r2scan_gap_at_one_k_point_ev": 0.776}, "mean_of_all_stacks": {"electron_barrier_ev": 2.372, "hole_barrier_ev": 2.735, "percent_with_a_gap": 100.0}, "partly_crystallised": false, "strongest_bragg_peak_of_the_cations": 0.458, "mean_atom_of_the_channel_faces": {"bonds_to_insulator_anions": 2.0, "bonds_to_insulator_cations": 0.0, "bonds_along_the_face": 0.0, "share_with_under_four_bonds": 0.0}, "largest_force_left_ev_angstrom": 0.09, "quench_ps": 13.8, "structure_from_learned_potential": {"lattice_angstrom": [[11.361, 0.0, 0.0], [0.0, 11.361, 0.0], [0.0, 0.0, 29.792]], "sites_fractional": [["Ge", 0.9809, 0.977, 0.4787], ["Ge", 0.2766, 0.2825, 0.4866], ["Ge", 0.9897, 0.4847, 0.4882], ["Ge", 0.277, 0.7582, 0.4777], ["Ge", 0.4715, 0.9711, 0.4724], ["Ge", 0.7898, 0.2685, 0.4761], ["Ge", 0.4917, 0.4866, 0.4799], ["Ge", 0.7584, 0.7809, 0.478], ["Ge", 0.1321, 0.3837, 0.435], ["Ge", 0.3666, 0.1297, 0.4334], ["Ge", 0.129, 0.8701, 0.4331], ["Ge", 0.3818, 0.62, 0.4291], ["Ge", 0.6343, 0.3768, 0.4327], ["Ge", 0.8799, 0.1185, 0.4282], ["Ge", 0.6214, 0.8774, 0.4257], ["Ge", 0.8704, 0.621, 0.4368], ["Ge", 0.007, 0.2524, 0.3843], ["Ge", 0.2461, 0.0022, 0.3838], ["Ge", 0.9992, 0.7458, 0.3856], ["Ge", 0.2506, 0.5017, 0.3826], ["Ge", 0.5028, 0.2495, 0.3851], ["Ge", 0.7496, 0.0024, 0.3804], ["Ge", 0.5012, 0.7458, 0.3807], ["Ge", 0.7506, 0.5028, 0.3834], ["Ge", 0.125, 0.125, 0.3337], ["Ge", 0.375, 0.375, 0.3337], ["Ge", 0.125, 0.625, 0.3337], ["Ge", 0.375, 0.875, 0.3337], ["Ge", 0.625, 0.125, 0.3337], ["Ge", 0.875, 0.375, 0.3337], ["Ge", 0.625, 0.625, 0.3337], ["Ge", 0.875, 0.875, 0.3337], ["Ge", 0.0, 0.0, 0.286], ["Ge", 0.25, 0.25, 0.286], ["Ge", 0.0, 0.5, 0.286], ["Ge", 0.25, 0.75, 0.286], ["Ge", 0.5, 0.0, 0.286], ["Ge", 0.75, 0.25, 0.286], ["Ge", 0.5, 0.5, 0.286], ["Ge", 0.75, 0.75, 0.286], ["Ge", 0.125, 0.375, 0.2383], ["Ge", 0.375, 0.125, 0.2383], ["Ge", 0.125, 0.875, 0.2383], ["Ge", 0.375, 0.625, 0.2383], ["Ge", 0.625, 0.375, 0.2383], ["Ge", 0.875, 0.125, 0.2383], ["Ge", 0.625, 0.875, 0.2383], ["Ge", 0.875, 0.625, 0.2383], ["Ge", 0.0, 0.25, 0.1907], ["Ge", 0.25, 0.0, 0.1907], ["Ge", 0.0, 0.75, 0.1907], ["Ge", 0.25, 0.5, 0.1907], ["Ge", 0.5, 0.25, 0.1907], ["Ge", 0.75, 0.0, 0.1907], ["Ge", 0.5, 0.75, 0.1907], ["Ge", 0.75, 0.5, 0.1907], ["Ge", 0.125, 0.125, 0.143], ["Ge", 0.375, 0.375, 0.143], ["Ge", 0.125, 0.625, 0.143], ["Ge", 0.375, 0.875, 0.143], ["Ge", 0.625, 0.125, 0.143], ["Ge", 0.875, 0.375, 0.143], ["Ge", 0.625, 0.625, 0.143], ["Ge", 0.875, 0.875, 0.143], ["Ge", 0.9998, 0.9954, 0.0957], ["Ge", 0.2569, 0.2477, 0.0962], ["Ge", 0.9969, 0.4975, 0.0945], ["Ge", 0.2571, 0.7443, 0.094], ["Ge", 0.4997, 0.9953, 0.0938], ["Ge", 0.7589, 0.2439, 0.0962], ["Ge", 0.4964, 0.4994, 0.0931], ["Ge", 0.7519, 0.7475, 0.0935], ["Ge", 0.129, 0.3694, 0.0511], ["Ge", 0.3735, 0.1209, 0.0465], ["Ge", 0.1312, 0.874, 0.0506], ["Ge", 0.3668, 0.6157, 0.0404], ["Ge", 0.6348, 0.3711, 0.0525], ["Ge", 0.8712, 0.1105, 0.0466], ["Ge", 0.6226, 0.867, 0.0455], ["Ge", 0.8666, 0.6132, 0.0442], ["Ge", 0.0208, 0.2251, 0.0086], ["Ge", 0.2262, 0.017, 0.9991], ["Ge", 0.0133, 0.7365, 0.0077], ["Ge", 0.2078, 0.5059, 0.9932], ["Ge", 0.5235, 0.2349, 0.0074], ["Ge", 0.7207, 0.0133, 0.9963], ["Ge", 0.5148, 0.7269, 0.9968], ["Ge", 0.7175, 0.5038, 0.9947], ["O", 0.1517, 0.4353, 0.7252], ["O", 0.5548, 0.295, 0.5848], ["O", 0.7316, 0.4137, 0.6451], ["O", 0.1098, 0.6346, 0.9774], ["Zr", 0.8748, 0.8575, 0.9072], ["O", 0.1565, 0.653, 0.7049], ["O", 0.4819, 0.0188, 0.8782], ["O", 0.7163, 0.0749, 0.6021], ["O", 0.6433, 0.4626, 0.7428], ["O", 0.2797, 0.7047, 0.8983], ["O", 0.4667, 0.7646, 0.8448], ["Zr", 0.4705, 0.4079, 0.7506], ["Zr", 0.4676, 0.1353, 0.7271], ["O", 0.9796, 0.4856, 0.8867], ["Zr", 0.7493, 0.0306, 0.6633], ["O", 0.5583, 0.0267, 0.5144], ["Sc", 0.6143, 0.6592, 0.5727], ["Zr", 0.4294, 0.944, 0.6393], ["O", 0.5526, 0.5658, 0.5238], ["Zr", 0.1474, 0.0719, 0.8963], ["O", 0.3527, 0.1028, 0.6741], ["Zr", 0.9262, 0.4558, 0.8179], ["O", 0.0475, 0.1863, 0.7285], ["O", 0.3808, 0.4253, 0.8873], ["Zr", 0.383, 0.8715, 0.8962], ["O", 0.7404, 0.7396, 0.9106], ["O", 0.9515, 0.821, 0.9656], ["O", 0.39, 0.3817, 0.5033], ["O", 0.1748, 0.2906, 0.6586], ["O", 0.8069, 0.1868, 0.9116], ["O", 0.8253, 0.8455, 0.8369], ["O", 0.7028, 0.7778, 0.5336], ["O", 0.9507, 0.2998, 0.5987], ["O", 0.0394, 0.7825, 0.5897], ["O", 0.9448, 0.3334, 0.9786], ["O", 0.8526, 0.3087, 0.8432], ["O", 0.358, 0.3563, 0.6248], ["Zr", 0.887, 0.3405, 0.9157], ["Zr", 0.2134, 0.8194, 0.7072], ["O", 0.6817, 0.6989, 0.6892], ["O", 0.5162, 0.6693, 0.7447], ["Zr", 0.5087, 0.6753, 0.674], ["O", 0.6527, 0.7847, 0.7928], ["O", 0.7324, 0.0578, 0.8442], ["Sc", 0.6519, 0.0993, 0.9008], ["O", 0.4052, 0.5149, 0.7959], ["O", 0.0325, 0.5882, 0.7907], ["O", 0.421, 0.5018, 0.6911], ["O", 0.2145, 0.2463, 0.5402], ["Zr", 0.4704, 0.8224, 0.7708], ["Zr", 0.733, 0.9544, 0.788], ["O", 0.914, 0.6087, 0.6661], ["O", 0.954, 0.053, 0.6622], ["O", 0.2836, 0.6125, 0.6225], ["O", 0.8071, 0.928, 0.7217], ["O", 0.8213, 0.8704, 0.6275], ["Zr", 0.9915, 0.0071, 0.7308], ["Zr", 0.8996, 0.4794, 0.6167], ["Sc", 0.8599, 0.7817, 0.5726], ["Zr", 0.1202, 0.6166, 0.9013], ["Sc", 0.204, 0.9685, 0.7971], ["Zr", 0.1909, 0.3477, 0.8695], ["O", 0.8843, 0.0637, 0.784], ["O", 0.7445, 0.9663, 0.9408], ["O", 0.0175, 0.5332, 0.5441], ["Sc", 0.0417, 0.2091, 0.5522], ["O", 0.8738, 0.6985, 0.746], ["O", 0.5642, 0.9846, 0.7651], ["O", 0.0061, 0.7383, 0.8766], ["O", 0.5184, 0.795, 0.6191], ["O", 0.6133, 0.1259, 0.9775], ["Sc", 0.7011, 0.6312, 0.7527], ["O", 0.189, 0.4561, 0.9381], ["O", 0.2903, 0.2922, 0.8159], ["O", 0.9371, 0.3864, 0.6796], ["O", 0.5626, 0.2853, 0.6953], ["O", 0.791, 0.1822, 0.6966], ["Sc", 0.8515, 0.7695, 0.6829], ["Zr", 0.0116, 0.2275, 0.6591], ["Zr", 0.9544, 0.7432, 0.8067], ["O", 0.5597, 0.5601, 0.8762], ["O", 0.7314, 0.2115, 0.5243], ["O", 0.0417, 0.8753, 0.7825], ["Zr", 0.009, 0.5502, 0.7202], ["O", 0.1174, 0.1234, 0.9769], ["Zr", 0.9116, 0.1348, 0.8465], ["O", 0.0771, 0.3525, 0.8115], ["O", 0.2426, 0.9423, 0.8629], ["O", 0.0873, 0.5045, 0.6257], ["O", 0.3783, 0.8651, 0.4993], ["Zr", 0.4168, 0.1704, 0.8373], ["O", 0.9223, 0.3399, 0.5009], ["O", 0.4229, 0.0754, 0.5922], ["O", 0.5688, 0.022, 0.6772], ["O", 0.4762, 0.3388, 0.968], ["O", 0.7278, 0.43, 0.941], ["O", 0.0456, 0.242, 0.8948], ["O", 0.2613, 0.9663, 0.9452], ["O", 0.1708, 0.9888, 0.7296], ["Zr", 0.1466, 0.6385, 0.5821], ["O", 0.8692, 0.4473, 0.7535], ["Zr", 0.6032, 0.1411, 0.5613], ["O", 0.4078, 0.8281, 0.699], ["Zr", 0.2465, 0.4688, 0.6623], ["O", 0.2023, 0.5283, 0.8532], ["O", 0.7892, 0.5978, 0.8235], ["Zr", 0.5377, 0.3899, 0.6375], ["O", 0.281, 0.1909, 0.8898], ["O", 0.5986, 0.6002, 0.9797], ["O", 0.5159, 0.2427, 0.7839], ["O", 0.5592, 0.2473, 0.8792], ["O", 0.0298, 0.8527, 0.6863], ["Sc", 0.0707, 0.9358, 0.6269], ["Zr", 0.7618, 0.3529, 0.7065], ["O", 0.2426, 0.8947, 0.6421], ["Zr", 0.5417, 0.3987, 0.91], ["O", 0.0116, 0.052, 0.5284], ["Zr", 0.6665, 0.695, 0.8559], ["O", 0.356, 0.0708, 0.785], ["O", 0.2255, 0.6831, 0.5248], ["O", 0.3428, 0.2864, 0.7298], ["O", 0.8874, 0.8604, 0.5018], ["O", 0.7988, 0.6176, 0.5867], ["O", 0.9708, 0.0082, 0.8936], ["O", 0.0971, 0.0982, 0.828], ["Zr", 0.2915, 0.1906, 0.6177], ["O", 0.2917, 0.8181, 0.7743], ["Zr", 0.1774, 0.2855, 0.7588], ["O", 0.5534, 0.562, 0.6232], ["Zr", 0.3785, 0.5856, 0.8547], ["O", 0.4724, 0.8063, 0.9495], ["O", 0.1207, 0.1182, 0.6081]]}, "structure_after_r2scan": {"lattice_angstrom": [[11.361, 0.0, 0.0], [0.0, 11.361, 0.0], [0.0, 0.0, 29.792]], "sites_fractional": [["Ge", 0.9801, 0.9837, 0.4758], ["Ge", 0.2755, 0.2867, 0.4837], ["Ge", 0.9846, 0.4872, 0.4854], ["Ge", 0.2751, 0.7611, 0.4744], ["Ge", 0.4741, 0.9744, 0.4721], ["Ge", 0.7837, 0.2722, 0.4725], ["Ge", 0.4924, 0.4901, 0.4773], ["Ge", 0.7596, 0.785, 0.4752], ["Ge", 0.1304, 0.3877, 0.4341], ["Ge", 0.3678, 0.131, 0.4333], ["Ge", 0.1282, 0.8745, 0.4318], ["Ge", 0.3811, 0.6221, 0.4276], ["Ge", 0.6336, 0.3815, 0.4301], ["Ge", 0.8772, 0.1221, 0.4265], ["Ge", 0.6211, 0.8813, 0.4246], ["Ge", 0.8684, 0.6237, 0.4354], ["Ge", 0.0076, 0.2542, 0.3831], ["Ge", 0.248, 0.0036, 0.3827], ["Ge", 0.9994, 0.7475, 0.3845], ["Ge", 0.251, 0.5024, 0.3811], ["Ge", 0.5023, 0.2499, 0.384], ["Ge", 0.7501, 0.0032, 0.379], ["Ge", 0.5021, 0.7475, 0.3797], ["Ge", 0.7514, 0.5049, 0.3813], ["Ge", 0.125, 0.125, 0.3337], ["Ge", 0.375, 0.375, 0.3337], ["Ge", 0.125, 0.625, 0.3337], ["Ge", 0.375, 0.875, 0.3337], ["Ge", 0.625, 0.125, 0.3337], ["Ge", 0.875, 0.375, 0.3337], ["Ge", 0.625, 0.625, 0.3337], ["Ge", 0.875, 0.875, 0.3337], ["Ge", 0.0, 0.0, 0.286], ["Ge", 0.25, 0.25, 0.286], ["Ge", 0.0, 0.5, 0.286], ["Ge", 0.25, 0.75, 0.286], ["Ge", 0.5, 0.0, 0.286], ["Ge", 0.75, 0.25, 0.286], ["Ge", 0.5, 0.5, 0.286], ["Ge", 0.75, 0.75, 0.286], ["Ge", 0.125, 0.375, 0.2383], ["Ge", 0.375, 0.125, 0.2383], ["Ge", 0.125, 0.875, 0.2383], ["Ge", 0.375, 0.625, 0.2383], ["Ge", 0.625, 0.375, 0.2383], ["Ge", 0.875, 0.125, 0.2383], ["Ge", 0.625, 0.875, 0.2383], ["Ge", 0.875, 0.625, 0.2383], ["Ge", 0.0, 0.25, 0.1907], ["Ge", 0.25, 0.0, 0.1907], ["Ge", 0.0, 0.75, 0.1907], ["Ge", 0.25, 0.5, 0.1907], ["Ge", 0.5, 0.25, 0.1907], ["Ge", 0.75, 0.0, 0.1907], ["Ge", 0.5, 0.75, 0.1907], ["Ge", 0.75, 0.5, 0.1907], ["Ge", 0.125, 0.125, 0.143], ["Ge", 0.375, 0.375, 0.143], ["Ge", 0.125, 0.625, 0.143], ["Ge", 0.375, 0.875, 0.143], ["Ge", 0.625, 0.125, 0.143], ["Ge", 0.875, 0.375, 0.143], ["Ge", 0.625, 0.625, 0.143], ["Ge", 0.875, 0.875, 0.143], ["Ge", 0.9969, 0.998, 0.0954], ["Ge", 0.2558, 0.2498, 0.0961], ["Ge", 0.9954, 0.499, 0.0943], ["Ge", 0.2549, 0.7468, 0.0938], ["Ge", 0.4978, 0.9971, 0.0934], ["Ge", 0.7564, 0.2469, 0.0959], ["Ge", 0.4944, 0.5016, 0.093], ["Ge", 0.7503, 0.7496, 0.0934], ["Ge", 0.128, 0.3721, 0.0505], ["Ge", 0.3717, 0.1244, 0.0452], ["Ge", 0.1284, 0.8774, 0.0496], ["Ge", 0.3649, 0.6188, 0.0391], ["Ge", 0.6317, 0.3745, 0.0513], ["Ge", 0.8688, 0.1148, 0.0453], ["Ge", 0.6213, 0.8703, 0.0443], ["Ge", 0.8653, 0.6165, 0.0431], ["Ge", 0.0179, 0.2305, 0.008], ["Ge", 0.2219, 0.0222, 0.9982], ["Ge", 0.0107, 0.7411, 0.0066], ["Ge", 0.2038, 0.5092, 0.9922], ["Ge", 0.52, 0.2405, 0.0057], ["Ge", 0.717, 0.019, 0.995], ["Ge", 0.512, 0.7321, 0.9954], ["Ge", 0.713, 0.5092, 0.9937], ["O", 0.1468, 0.445, 0.7228], ["O", 0.5517, 0.3042, 0.5846], ["O", 0.7274, 0.4261, 0.6446], ["O", 0.1076, 0.638, 0.9764], ["Zr", 0.874, 0.8653, 0.9054], ["O", 0.153, 0.663, 0.7021], ["O", 0.4795, 0.0281, 0.8767], ["O", 0.7219, 0.093, 0.5991], ["O", 0.6373, 0.4744, 0.7408], ["O", 0.2749, 0.7157, 0.8963], ["O", 0.4632, 0.7751, 0.843], ["Zr", 0.4656, 0.419, 0.7497], ["Zr", 0.464, 0.1472, 0.7257], ["O", 0.9755, 0.4955, 0.8856], ["Zr", 0.7484, 0.0415, 0.6602], ["O", 0.5565, 0.0237, 0.5164], ["Sc", 0.6089, 0.6687, 0.5702], ["Zr", 0.4266, 0.9538, 0.638], ["O", 0.5508, 0.5727, 0.5209], ["Zr", 0.1445, 0.0812, 0.8954], ["O", 0.3497, 0.1122, 0.6729], ["Zr", 0.9215, 0.4675, 0.817], ["O", 0.0456, 0.1976, 0.7265], ["O", 0.3793, 0.4342, 0.8852], ["Zr", 0.3796, 0.8815, 0.8951], ["O", 0.7387, 0.7491, 0.9089], ["O", 0.9544, 0.8227, 0.9624], ["O", 0.3929, 0.382, 0.4991], ["O", 0.1678, 0.3034, 0.655], ["O", 0.8052, 0.1964, 0.9091], ["O", 0.822, 0.8549, 0.8351], ["O", 0.7028, 0.7818, 0.5302], ["O", 0.9465, 0.3106, 0.597], ["O", 0.0361, 0.7932, 0.5866], ["O", 0.9452, 0.3388, 0.9769], ["O", 0.8514, 0.3184, 0.8412], ["O", 0.354, 0.3666, 0.6231], ["Zr", 0.8863, 0.349, 0.9147], ["Zr", 0.2095, 0.83, 0.7056], ["O", 0.6789, 0.7086, 0.6872], ["O", 0.5122, 0.6807, 0.7428], ["Zr", 0.5062, 0.6854, 0.6724], ["O", 0.6489, 0.7967, 0.7906], ["O", 0.7291, 0.0673, 0.8424], ["Sc", 0.6495, 0.1089, 0.8993], ["O", 0.3981, 0.5276, 0.794], ["O", 0.029, 0.5982, 0.789], ["O", 0.4175, 0.5124, 0.6891], ["O", 0.2114, 0.2539, 0.5369], ["Zr", 0.467, 0.8342, 0.7688], ["Zr", 0.73, 0.9662, 0.786], ["O", 0.9126, 0.6213, 0.6644], ["O", 0.9521, 0.063, 0.6599], ["O", 0.2794, 0.6215, 0.6194], ["O", 0.8045, 0.9403, 0.7195], ["O", 0.8178, 0.8807, 0.6254], ["Zr", 0.9889, 0.0188, 0.729], ["Zr", 0.8942, 0.4906, 0.6159], ["Sc", 0.8571, 0.7903, 0.5706], ["Zr", 0.1171, 0.6269, 0.9007], ["Sc", 0.2008, 0.9787, 0.7956], ["Zr", 0.1881, 0.3572, 0.8682], ["O", 0.8812, 0.0755, 0.782], ["O", 0.745, 0.9753, 0.9394], ["O", 0.0134, 0.5408, 0.5399], ["Sc", 0.04, 0.2169, 0.5516], ["O", 0.8701, 0.7093, 0.7442], ["O", 0.5623, 0.9964, 0.7619], ["O", 0.0039, 0.7464, 0.8738], ["O", 0.514, 0.8044, 0.6168], ["O", 0.611, 0.132, 0.976], ["Sc", 0.6967, 0.643, 0.7513], ["O", 0.1873, 0.4623, 0.9365], ["O", 0.2871, 0.3028, 0.8145], ["O", 0.9333, 0.3991, 0.6783], ["O", 0.5589, 0.2946, 0.6944], ["O", 0.7929, 0.1954, 0.6923], ["Sc", 0.8484, 0.7805, 0.6813], ["Zr", 0.0045, 0.2392, 0.6578], ["Zr", 0.9513, 0.7535, 0.805], ["O", 0.5578, 0.5693, 0.8734], ["O", 0.7082, 0.2234, 0.5185], ["O", 0.0388, 0.8846, 0.7799], ["Zr", 0.0056, 0.5609, 0.719], ["O", 0.1134, 0.1287, 0.9756], ["Zr", 0.9089, 0.1446, 0.8449], ["O", 0.0739, 0.3636, 0.8103], ["O", 0.2403, 0.9524, 0.8612], ["O", 0.0824, 0.5149, 0.6226], ["O", 0.3793, 0.8648, 0.4955], ["Zr", 0.4139, 0.181, 0.8363], ["O", 0.9142, 0.3446, 0.4975], ["O", 0.4178, 0.0853, 0.5906], ["O", 0.5678, 0.0335, 0.673], ["O", 0.4753, 0.3433, 0.9656], ["O", 0.7267, 0.4367, 0.9401], ["O", 0.0438, 0.2502, 0.8931], ["O", 0.2578, 0.9745, 0.9439], ["O", 0.1682, 0.9999, 0.728], ["Zr", 0.1423, 0.6476, 0.5793], ["O", 0.8647, 0.457, 0.7527], ["Zr", 0.5966, 0.1488, 0.561], ["O", 0.4064, 0.8404, 0.6973], ["Zr", 0.2412, 0.4802, 0.6601], ["O", 0.1986, 0.5382, 0.8526], ["O", 0.7845, 0.6086, 0.8214], ["Zr", 0.5333, 0.4004, 0.6368], ["O", 0.2777, 0.1994, 0.888], ["O", 0.5958, 0.6053, 0.9773], ["O", 0.5111, 0.2554, 0.7825], ["O", 0.5568, 0.2568, 0.877], ["O", 0.0275, 0.8635, 0.6843], ["Sc", 0.0684, 0.9453, 0.6251], ["Zr", 0.7584, 0.364, 0.7056], ["O", 0.2395, 0.9045, 0.6403], ["Zr", 0.5396, 0.4082, 0.9082], ["O", 0.0085, 0.0631, 0.5245], ["Zr", 0.6628, 0.7067, 0.8544], ["O", 0.3543, 0.0813, 0.7835], ["O", 0.2208, 0.688, 0.5214], ["O", 0.3381, 0.2977, 0.7277], ["O", 0.8873, 0.8659, 0.4978], ["O", 0.796, 0.6272, 0.585], ["O", 0.9688, 0.0166, 0.8914], ["O", 0.0944, 0.108, 0.8261], ["Zr", 0.287, 0.201, 0.6175], ["O", 0.2881, 0.8284, 0.7719], ["Zr", 0.1733, 0.2969, 0.758], ["O", 0.5501, 0.5722, 0.6211], ["Zr", 0.3753, 0.5961, 0.8531], ["O", 0.4707, 0.8109, 0.9476], ["O", 0.1178, 0.1274, 0.6059]]}, "definitions": "The barrier for holes is the channel's valence edge less the insulator's, and that for electrons is the insulator's conduction edge less the channel's. By our own rule, the glass's valence edge passes over one filled level for every 20 anions, which in oxides usually puts it 0.2 to 0.7 eV under the highest, and with nitrogen can put it further. Its conduction edge passes over up to as many empty levels that are spread over fewer than ten atoms.", "run_times": ["r²SCAN and HSE06 on the channel's crystal in our DFT code (8 atoms): 44 s on 16 vCPUs (Intel Xeon).", "melt, quench and vibrations of the glass with PET-MAD, 6 runs (87 atoms): 1,671 to 1,768 s each on 4 vCPUs (AMD EPYC).", "r²SCAN relaxation of the glass in our DFT code, 6 runs (87 atoms): 64 to 250 s each on 16 vCPUs (AMD EPYC, Intel Xeon).", "levels of the glass in our DFT code, once with HSE06 and twice with dielectric-dependent PBE0, 6 runs (87 atoms): 143 to 413 s each on 16 vCPUs (AMD EPYC).", "melt and quench of the insulator on the channel with PET-MAD, 10 runs (220 atoms): 572 to 1,287 s each on 16 vCPUs (AMD EPYC, Intel Xeon).", "r²SCAN relaxation of the stack in our DFT code, 10 runs (220 atoms): 162 to 373 s each on 16 vCPUs (AMD EPYC, Intel Xeon)."]}